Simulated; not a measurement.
{"formula": "C16H19N2Sb", "space_group": "P-1", "property": "band gap", "method": {"name": "HSE06, without phonons or spin–orbit coupling, but for the values that name the coupling", "program": "dft", "known_error": ""}, "notes": ["The change that spin–orbit coupling makes to the gap is from HSE06 made self-consistent with it.", "Coordinates of k are in the reciprocal axes of the conventional cell."], "structure": {"cell": {"a": 7.868, "b": 9.682, "c": 10.791, "alpha": 101.34, "beta": 110.46, "gamma": 107.15}, "sites": [["N", "2i", 0.065, 0.0796, 0.1293], ["N", "2i", 0.0566, 0.2721, 0.9551], ["H", "2i", 0.0741, 0.8633, 0.4899], ["H", "2i", 0.0993, 0.6504, 0.6654], ["H", "2i", 0.1777, 0.3131, 0.048], ["H", "2i", 0.1807, 0.6004, 0.4381], ["H", "2i", 0.2124, 0.9171, 0.3232], ["H", "2i", 0.2325, 0.1105, 0.838], ["H", "2i", 0.2636, 0.3278, 0.6685], ["H", "2i", 0.3075, 0.5585, 0.162], ["H", "2i", 0.3029, 0.0526, 0.7033], ["H", "2i", 0.3187, 0.9616, 0.8311], ["H", "2i", 0.3471, 0.8392, 0.4364], ["H", "2i", 0.358, 0.7241, 0.9094], ["H", "2i", 0.3614, 0.8303, 0.2769], ["H", "2i", 0.4076, 0.2888, 0.2052], ["H", "2i", 0.4109, 0.6056, 0.6209], ["H", "2i", 0.4554, 0.4897, 0.0979], ["H", "2i", 0.4804, 0.6804, 0.1204], ["H", "2i", 0.5142, 0.3917, 0.5752], ["H", "2i", 0.4679, 0.8022, 0.6937], ["C", "2i", 0.0339, 0.1687, 0.4692], ["C", "2i", 0.0223, 0.8984, 0.673], ["C", "2i", 0.0584, 0.3723, 0.88], ["C", "2i", 0.07, 0.5666, 0.3314], ["C", "2i", 0.0882, 0.5746, 0.7263], ["C", "2i", 0.0882, 0.669, 0.2578], ["C", "2i", 0.1171, 0.1425, 0.2725], ["C", "2i", 0.2248, 0.2743, 0.5588], ["C", "2i", 0.2182, 0.5175, 0.9408], ["C", "2i", 0.231, 0.6151, 0.8624], ["C", "2i", 0.23, 0.0119, 0.7663], ["C", "2i", 0.2601, 0.8214, 0.3263], ["C", "2i", 0.3134, 0.2455, 0.3642], ["C", "2i", 0.3637, 0.3104, 0.5061], ["C", "2i", 0.3728, 0.5637, 0.0875], ["C", "2i", 0.468, 0.2842, 0.3113], ["Sb", "2i", 0.1484, 0.916, 0.0423]], "relaxed_in": "r²SCAN+rVV10", "starting_structure": "a measured one from the Crystallography Open Database"}, "values": {"band_gap_eV": 3.02, "gap_type": "indirect, but nearly direct", "valence_top_at": "zone-boundary point k = (−0.5, 0.5, 0.5)", "conduction_bottom_at": "zone-boundary point k = (0.5, 0, 0)", "least_direct_gap_eV": 3.05, "least_direct_gap_at": "zone-boundary point k = (0, 0, 0.5)", "band_gap_with_spin_orbit_eV": 3.01, "gap_type_with_spin_orbit": "indirect", "least_direct_gap_with_spin_orbit_eV": 3.04}, "ground_state": {"method": "r²SCAN+rVV10", "program": "dft", "energy_above_hull_meV_per_atom": 140, "band_gap_eV": 2.34, "band_gap_with_spin_orbit_eV": 2.33, "magnetic_order": "none"}, "notes_on_the_results": {"notes": ["The remaining notes are on the crystal's structure and ground state.", "Its volume ends 6% smaller than in the measured structure from which it began. The calculation leaves out thermal and zero-point expansion."]}, "run_times": {"this_property": ["HSE06 single point with band energies, 2 runs (76 atoms): 51 s (8 k-points, bands at 3 k-points) and 87 s (18 k-points, bands at 8 k-points) on 32 vCPUs (Intel Xeon).", "HSE06+SOC single point with band energies (76 atoms, 8 k-points, bands at 3 k-points): 4.8 min on 32 vCPUs (Intel Xeon).", "Together these used 3.8 vCPU-hours."]}}